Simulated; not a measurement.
{"formula": "NbO(AsO4)", "space_group": "Pna2_1", "property": "spin–orbit splittings at the band edges", "method": {"name": "r²SCAN with spin–orbit coupling", "program": "dft", "known_error": "In our tests on 11 semiconductors with no atom heavier than tellurium, r²SCAN's split-off energies were typically 5% under the measured ones (in Carrier and Wei, arXiv:cond-mat/0403409), while its gaps are usually too narrow, and its spin splittings have had only one test against measurement (Sakano et al., arXiv:1205.3005)."}, "notes": ["The bands, and so the gap, were made self-consistent with spin–orbit coupling, with no atom moved.", "Coordinates of k are in the reciprocal axes of the conventional cell.", "The remaining notes are on the crystal's structure and ground state.", "In a wide-gap oxide of Ti, V, Nb, Ta, Mo or W, the gap in r²SCAN is typically 0 to 15% below the measured edge of absorption, by our tests."], "values": {"r²SCAN_gap_without_the_coupling_eV": 3.34, "r²SCAN_gap_with_the_coupling_eV": 3.33, "valence_top_at": "near k = (0.5, 0.5, 0.08)", "conduction_bottom_at": "near k = (0.17, 0, 0)", "valence_spin_splitting_meV": 0, "conduction_spin_splitting_meV": 3, "conduction_spin_splitting_coefficient_α_eV_Å": "under 0.05"}, "structure": {"cell": {"a": 11.647, "b": 6.798, "c": 5.426}, "sites": [["Nb", "4a", 0.0591, 0.1593, 0], ["As", "4a", 0.1541, 0.4686, 0.4791], ["O", "4a", 0.0101, 0.0314, 0.2897], ["O", "4a", 0.0853, 0.6842, 0.5049], ["O", "4a", 0.1123, 0.3106, 0.6968], ["O", "4a", 0.1339, 0.3798, 0.1958], ["O", "4a", 0.2049, 0.0129, 0.0116]], "relaxed_in": "r²SCAN", "starting_structure": "a guess, made by putting other elements into another crystal's structure, and relaxing or resizing it with learned potentials"}, "ground_state": {"method": "r²SCAN", "program": "dft", "energy_above_hull_meV_per_atom": 7, "magnetic_order": "none"}, "notes_on_the_results": {"notes": ["Without the coupling, neither edge is a threefold level that lies clear of the other bands, so no split-off energy is given.", "Spins at the valence edge: the band's two branches lie within 1 meV of each other. The edge lies 0.096 Å⁻¹ from the zone-boundary point k = (0.5, 0.5, 0), where time reversal makes them meet, and 9.0 meV higher than the band there. That is more than the splitting, so the edge has been moved by something else, and no linear coefficient describes it.", "Spins at the conduction edge: the band's two branches lie 3.3 meV apart. The edge lies 0.090 Å⁻¹ from Γ, where time reversal makes them meet, and under 1 meV lower than the band there. Near Γ they have no splitting that is linear in k, or one with a coefficient under 0.05 eV Å. The fit gives about 0.017, which is too small to be resolved here.", "The remaining notes are on the crystal's structure and ground state.", "The crystal lies 7 meV per atom above another structure of this formula, one from OQMD in space group P4/n."]}, "run_times": {"this_property": ["r²SCAN+SOC single point with band energies (28 atoms, 24 k-points, with a search for the band edges over many further k-points): 2.2 min on 16 vCPUs (AMD EPYC)."]}}